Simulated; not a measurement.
{"formula": "NbPd2Pt3", "space_group": "P2_1/m", "property": "Bader charges", "method": {"name": "r²SCAN, with Bader's analysis of the density", "program": "our DFT code", "known_error": "In our tests on over 100 crystals, our DFT code's and VASP's mean charges of an element differed by 0.01 e in the median, and by about 0.3 e at most, in perchlorates, where our DFT code's match a calculation with all the electrons."}, "notes": ["Sites are numbered by element in the order of the structure's list, and are given only where an element's atoms differ by 0.05 e or more.", "A Bader charge is not an oxidation state: in a salt it's usually smaller, and in an alloy it also counts how the atoms share the space.", "Our own script averages the atoms' charges, and gives any maximum of the density on a bond between two like atoms of a non-metal or metalloid to those atoms.", "Electrons between the atoms, as in an electride, count as an atom's unless the density has a maximum there.", "The values leave out spin–orbit coupling."], "structure": {"cell": {"a": 5.614, "b": 3.913, "c": 8.387, "beta": 90.32}, "sites": [["Nb", "2e", 0.1304, 0.25, 0.2535], ["Pd", "2e", 0.1241, 0.25, 0.9187], ["Pd", "2e", 0.6257, 0.25, 0.5872], ["Pt", "2e", 0.1205, 0.25, 0.5858], ["Pt", "2e", 0.6319, 0.25, 0.9083], ["Pt", "2e", 0.6323, 0.25, 0.2475]], "relaxed_in": "r²SCAN", "starting_structure": "a calculated one from the Alexandria database"}, "values": {"mean_charges_e": {"Nb": 1.68, "Pd": -0.15, "Pt": -0.46}, "charges_of_unlike_sites_e": {"Pd1": -0.2, "Pd2": -0.11, "Pt1": -0.53, "Pt2": -0.44, "Pt3": -0.39}, "mean_basin_volumes_Å3": {"Nb": 11.8, "Pd": 14.7, "Pt": 17.0}}, "ground_state": {"method": "r²SCAN", "program": "our DFT code", "energy_above_hull_meV_per_atom": 14, "magnetic_order": "none"}, "run_times": {"this_property": ["Our DFT code, r²SCAN single point with Bader charges (12 atoms, 500 k-points): 18 s on 16 vCPUs (AMD EPYC)."]}}